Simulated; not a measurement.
{"formula": "CaGa2O4", "space_group": "Pna2_1", "property": "Raman spectrum", "method": {"name": "harmonic modes at Γ, from force constants, Born charges and Raman tensors by perturbation theory in r²SCAN, with Placzek's formula for a powder's areas at 532 nm and 300 K, off resonance", "program": "The DFT code, with our own scripts for the modes, their symmetries and their areas", "known_error": "In our tests on 40 insulators, half of 110 measured Raman lines were met within 1.4%, and nine in ten within 7%; the line of largest area was the one that is measured strongest in 8 of 10 crystals (whose spectra we took from memory), and no efficiency was set against a measured one."}, "notes": ["Strongest means of largest area. Widths aren't calculated, and a narrow line may stand taller.", "Only a few kinds of bond are examined in naming a mode's motion, so it may also stretch others.", "Stability away from Γ wasn't calculated.", "The remaining notes are on the crystal's structure and ground state.", "The gap in r²SCAN is typically 20 to 30% too narrow, by our tests."], "caution": "Some of these results are doubtful; see the notes after them.", "values": {"lines_allowed_by_symmetry": 165, "strongest_line_cm-1": 542, "strongest_line_percent_of_area": 14, "strongest_line_efficiency_1e-9_per_cm_per_sr": 32, "total_efficiency_1e-9_per_cm_per_sr": 230, "lines": [{"frequency_cm-1": 57, "symmetry": "B1", "area_percent_of_strongest": 4, "kinetic_energy_and_motion": "Ga 55%, O 29%, Ca 17%"}, {"frequency_cm-1": 63, "symmetry": "A1", "area_percent_of_strongest": 2, "kinetic_energy_and_motion": "O 47%, Ga 45%"}, {"frequency_cm-1": 66, "symmetry": "A2", "area_percent_of_strongest": 2, "kinetic_energy_and_motion": "Ga 57%, O 37%"}, {"frequency_cm-1": 69, "symmetry": "B1", "area_percent_of_strongest": 1, "kinetic_energy_and_motion": "Ga 50%, O 42%"}, {"frequency_cm-1": 80, "symmetry": "B2", "area_percent_of_strongest": "<1", "kinetic_energy_and_motion": "Ga 57%, O 27%, Ca 15%"}, {"frequency_cm-1": 81, "symmetry": "A1", "area_percent_of_strongest": 25, "kinetic_energy_and_motion": "Ga 53%, Ca 24%, O 23%"}, {"frequency_cm-1": 89, "symmetry": "A1", "area_percent_of_strongest": 10, "kinetic_energy_and_motion": "Ga 54%, O 27%, Ca 18%"}, {"frequency_cm-1": 90, "symmetry": "A2", "area_percent_of_strongest": 1, "kinetic_energy_and_motion": "Ga 55%, Ca 23%, O 22%"}, {"frequency_cm-1": 100, "symmetry": "B1", "area_percent_of_strongest": 2, "kinetic_energy_and_motion": "Ga 62%, O 36%"}, {"frequency_cm-1": 101, "symmetry": "B2", "area_percent_of_strongest": 2, "kinetic_energy_and_motion": "Ca 35%, O 34%, Ga 31%"}, {"frequency_cm-1": 103, "symmetry": "A1", "area_percent_of_strongest": 4, "kinetic_energy_and_motion": "Ga 53%, O 25%, Ca 22%"}, {"frequency_cm-1": 103, "symmetry": "A2", "area_percent_of_strongest": "<1", "kinetic_energy_and_motion": "Ga 62%, O 25%"}, {"frequency_cm-1": 108, "symmetry": "B2", "area_percent_of_strongest": "<1", "kinetic_energy_and_motion": "Ga 50%, Ca 28%, O 22%"}, {"frequency_cm-1": 110, "symmetry": "B1", "area_percent_of_strongest": "<1", "kinetic_energy_and_motion": "Ga 68%, O 23%"}, {"frequency_cm-1": 111, "symmetry": "A2", "area_percent_of_strongest": "<1", "kinetic_energy_and_motion": "Ga 60%, O 24%, Ca 16%"}, {"frequency_cm-1": 118, "symmetry": "A1", "area_percent_of_strongest": 15, "kinetic_energy_and_motion": "Ga 40%, Ca 31%, O 29%"}, {"frequency_cm-1": 119, "symmetry": "A2", "area_percent_of_strongest": "<1", "kinetic_energy_and_motion": "Ga 47%, Ca 27%, O 26%"}, {"frequency_cm-1": 122, "symmetry": "B2", "area_percent_of_strongest": "<1", "kinetic_energy_and_motion": "Ga 72%, O 19%"}, {"frequency_cm-1": 128, "symmetry": "B2", "area_percent_of_strongest": "<1", "kinetic_energy_and_motion": "Ca 37%, Ga 36%, O 27%"}, {"frequency_cm-1": 128, "symmetry": "A2", "area_percent_of_strongest": "<1", "kinetic_energy_and_motion": "Ga 52%, O 28%, Ca 20%"}, {"frequency_cm-1": 129, "symmetry": "B1", "area_percent_of_strongest": "<1", "kinetic_energy_and_motion": "Ca 53%, Ga 30%, O 17%"}, {"frequency_cm-1": 135, "symmetry": "A1", "area_percent_of_strongest": 4, "kinetic_energy_and_motion": "Ga 48%, Ca 29%, O 24%"}, {"frequency_cm-1": 139, "symmetry": "B2", "area_percent_of_strongest": "<1", "kinetic_energy_and_motion": "Ga 50%, O 29%, Ca 21%"}, {"frequency_cm-1": 140, "symmetry": "A2", "area_percent_of_strongest": "<1", "kinetic_energy_and_motion": "Ga 44%, Ca 35%, O 21%"}, {"frequency_cm-1": 141, "symmetry": "B1", "area_percent_of_strongest": "<1", "kinetic_energy_and_motion": "Ga 44%, Ca 40%, O 15%"}, {"frequency_cm-1": 145, "symmetry": "A2", "area_percent_of_strongest": "<1", "kinetic_energy_and_motion": "Ga 51%, O 26%, Ca 24%"}, {"frequency_cm-1": 146, "symmetry": "A1", "area_percent_of_strongest": 3, "kinetic_energy_and_motion": "O 40%, Ga 35%, Ca 25%"}, {"frequency_cm-1": 147, "symmetry": "B2", "area_percent_of_strongest": "<1", "kinetic_energy_and_motion": "Ga 37%, O 37%, Ca 26%"}, {"frequency_cm-1": 148, "symmetry": "A1", "area_percent_of_strongest": 2, "kinetic_energy_and_motion": "Ca 43%, Ga 40%, O 17%"}, {"frequency_cm-1": 149, "symmetry": "B1", "area_percent_of_strongest": "<1", "kinetic_energy_and_motion": "Ga 50%, O 33%, Ca 17%"}, {"frequency_cm-1": 156, "symmetry": "B1", "area_percent_of_strongest": "<1", "kinetic_energy_and_motion": "Ca 38%, Ga 31%, O 31%"}, {"frequency_cm-1": 156, "symmetry": "B2", "area_percent_of_strongest": "<1", "kinetic_energy_and_motion": "Ga 46%, O 32%, Ca 21%"}, {"frequency_cm-1": 157, "symmetry": "B2", "area_percent_of_strongest": "<1", "kinetic_energy_and_motion": "Ga 43%, O 40%, Ca 17%"}, {"frequency_cm-1": 163, "symmetry": "A2", "area_percent_of_strongest": 4, "kinetic_energy_and_motion": "Ca 46%, Ga 30%, O 24%"}, {"frequency_cm-1": 164, "symmetry": "B2", "area_percent_of_strongest": "<1", "kinetic_energy_and_motion": "Ga 62%, O 25%"}, {"frequency_cm-1": 165, "symmetry": "B1", "area_percent_of_strongest": "<1", "kinetic_energy_and_motion": "Ga 37%, Ca 35%, O 27%"}, {"frequency_cm-1": 166, "symmetry": "A1", "area_percent_of_strongest": "<1", "kinetic_energy_and_motion": "Ga 48%, Ca 30%, O 22%"}, {"frequency_cm-1": 171, "symmetry": "A2", "area_percent_of_strongest": "<1", "kinetic_energy_and_motion": "Ca 39%, Ga 34%, O 26%"}, {"frequency_cm-1": 176, "symmetry": "A1", "area_percent_of_strongest": 5, "kinetic_energy_and_motion": "O 43%, Ca 35%, Ga 22%"}, {"frequency_cm-1": 176, "symmetry": "B1", "area_percent_of_strongest": 1, "kinetic_energy_and_motion": "Ca 46%, Ga 27%, O 26%"}, {"frequency_cm-1": 180, "symmetry": "B2", "area_percent_of_strongest": 2, "kinetic_energy_and_motion": "Ca 50%, O 29%, Ga 20%"}, {"frequency_cm-1": 181, "symmetry": "A2", "area_percent_of_strongest": 1, "kinetic_energy_and_motion": "Ga 44%, O 41%, Ca 16%"}, {"frequency_cm-1": 186, "symmetry": "A2", "area_percent_of_strongest": "<1", "kinetic_energy_and_motion": "Ca 40%, O 31%, Ga 29%"}, {"frequency_cm-1": 189, "symmetry": "B1", "area_percent_of_strongest": 2, "kinetic_energy_and_motion": "O 44%, Ca 28%, Ga 28%"}, {"frequency_cm-1": 190, "symmetry": "A1", "area_percent_of_strongest": 9, "kinetic_energy_and_motion": "Ca 50%, Ga 29%, O 21%"}, {"frequency_cm-1": 191, "symmetry": "A1", "area_percent_of_strongest": 16, "kinetic_energy_and_motion": "Ga 50%, O 34%, Ca 16%"}, {"frequency_cm-1": 194, "symmetry": "B2", "area_percent_of_strongest": "<1", "kinetic_energy_and_motion": "Ga 37%, Ca 35%, O 28%"}, {"frequency_cm-1": 199, "symmetry": "B1", "area_percent_of_strongest": 2, "kinetic_energy_and_motion": "O 62%, Ga 31%"}, {"frequency_cm-1": 200, "symmetry": "A1", "area_percent_of_strongest": 4, "kinetic_energy_and_motion": "O 40%, Ca 30%, Ga 30%"}, {"frequency_cm-1": 202, "symmetry": "B2", "area_percent_of_strongest": 4, "kinetic_energy_and_motion": "Ga 42%, O 32%, Ca 26%"}, {"frequency_cm-1": 203, "symmetry": "A1", "area_percent_of_strongest": 4, "kinetic_energy_and_motion": "O 42%, Ga 38%, Ca 20%"}, {"frequency_cm-1": 205, "symmetry": "A2", "area_percent_of_strongest": "<1", "kinetic_energy_and_motion": "O 46%, Ca 35%, Ga 18%"}, {"frequency_cm-1": 208, "symmetry": "A2", "area_percent_of_strongest": "<1", "kinetic_energy_and_motion": "Ga 42%, Ca 30%, O 28%"}, {"frequency_cm-1": 209, "symmetry": "B2", "area_percent_of_strongest": 2, "kinetic_energy_and_motion": "Ca 40%, O 31%, Ga 28%"}, {"frequency_cm-1": 212, "symmetry": "A1", "area_percent_of_strongest": 3, "kinetic_energy_and_motion": "Ga 42%, O 40%, Ca 19%"}, {"frequency_cm-1": 214, "symmetry": "A2", "area_percent_of_strongest": 3, "kinetic_energy_and_motion": "O 54%, Ga 31%"}, {"frequency_cm-1": 220, "symmetry": "B1", "area_percent_of_strongest": "<1", "kinetic_energy_and_motion": "Ga 38%, Ca 32%, O 31%"}, {"frequency_cm-1": 221, "symmetry": "A2", "area_percent_of_strongest": "<1", "kinetic_energy_and_motion": "O 51%, Ga 36%"}, {"frequency_cm-1": 228, "symmetry": "B2", "area_percent_of_strongest": 2, "kinetic_energy_and_motion": "O 59%, Ga 31%"}, {"frequency_cm-1": 233, "symmetry": "B2", "area_percent_of_strongest": 1, "kinetic_energy_and_motion": "O 47%, Ga 33%, Ca 21%"}, {"frequency_cm-1": 233, "symmetry": "B1", "area_percent_of_strongest": 2, "kinetic_energy_and_motion": "O 63%, Ga 24%"}, {"frequency_cm-1": 235, "symmetry": "B1", "area_percent_of_strongest": 1, "kinetic_energy_and_motion": "O 54%, Ga 30%, Ca 16%"}, {"frequency_cm-1": 237, "symmetry": "A2", "area_percent_of_strongest": "<1", "kinetic_energy_and_motion": "O 50%, Ga 31%, Ca 19%"}, {"frequency_cm-1": 238, "symmetry": "A1", "area_percent_of_strongest": 31, "kinetic_energy_and_motion": "O 54%, Ca 25%, Ga 20%"}, {"frequency_cm-1": 242, "symmetry": "B2", "area_percent_of_strongest": 10, "kinetic_energy_and_motion": "Ga 51%, O 33%, Ca 16%"}, {"frequency_cm-1": 243, "symmetry": "A2", "area_percent_of_strongest": "<1", "kinetic_energy_and_motion": "O 47%, Ca 33%, Ga 20%"}, {"frequency_cm-1": 247, "symmetry": "A1", "area_percent_of_strongest": 2, "kinetic_energy_and_motion": "O 55%, Ga 32%"}, {"frequency_cm-1": 251, "symmetry": "A2", "area_percent_of_strongest": "<1", "kinetic_energy_and_motion": "Ga 47%, O 34%, Ca 18%"}, {"frequency_cm-1": 252, "symmetry": "A1", "area_percent_of_strongest": 6, "kinetic_energy_and_motion": "O 50%, Ga 46%"}, {"frequency_cm-1": 253, "symmetry": "B2", "area_percent_of_strongest": 1, "kinetic_energy_and_motion": "O 48%, Ca 32%, Ga 20%"}, {"frequency_cm-1": 256, "symmetry": "B1", "area_percent_of_strongest": 1, "kinetic_energy_and_motion": "Ga 54%, O 30%, Ca 17%"}, {"frequency_cm-1": 260, "symmetry": "B1", "area_percent_of_strongest": "<1", "kinetic_energy_and_motion": "Ca 37%, Ga 36%, O 27%"}, {"frequency_cm-1": 261, "symmetry": "A2", "area_percent_of_strongest": "<1", "kinetic_energy_and_motion": "Ga 56%, O 29%"}, {"frequency_cm-1": 262, "symmetry": "B1", "area_percent_of_strongest": 1, "kinetic_energy_and_motion": "O 46%, Ga 37%, Ca 17%"}, {"frequency_cm-1": 268, "symmetry": "A2", "area_percent_of_strongest": 4, "kinetic_energy_and_motion": "O 51%, Ga 43%"}, {"frequency_cm-1": 270, "symmetry": "B1", "area_percent_of_strongest": "<1", "kinetic_energy_and_motion": "O 48%, Ga 34%, Ca 18%"}, {"frequency_cm-1": 270, "symmetry": "A1", "area_percent_of_strongest": 2, "kinetic_energy_and_motion": "Ga 45%, O 38%, Ca 18%"}, {"frequency_cm-1": 274, "symmetry": "B1", "area_percent_of_strongest": 1, "kinetic_energy_and_motion": "Ga 61%, O 23%, Ca 16%"}, {"frequency_cm-1": 279, "symmetry": "B2", "area_percent_of_strongest": 1, "kinetic_energy_and_motion": "O 46%, Ga 39%"}, {"frequency_cm-1": 283, "symmetry": "A1", "area_percent_of_strongest": 7, "kinetic_energy_and_motion": "O 76%"}, {"frequency_cm-1": 283, "symmetry": "B2", "area_percent_of_strongest": 3, "kinetic_energy_and_motion": "O 57%, Ga 26%, Ca 16%"}, {"frequency_cm-1": 284, "symmetry": "B1", "area_percent_of_strongest": "<1", "kinetic_energy_and_motion": "O 38%, Ca 34%, Ga 28%"}, {"frequency_cm-1": 286, "symmetry": "A2", "area_percent_of_strongest": 9, "kinetic_energy_and_motion": "O 60%, Ca 26%"}, {"frequency_cm-1": 290, "symmetry": "B2", "area_percent_of_strongest": 2, "kinetic_energy_and_motion": "O 57%, Ca 22%, Ga 20%"}, {"frequency_cm-1": 304, "symmetry": "A1", "area_percent_of_strongest": 9, "kinetic_energy_and_motion": "Ga 41%, O 35%, Ca 23%"}, {"frequency_cm-1": 306, "symmetry": "A2", "area_percent_of_strongest": "<1", "kinetic_energy_and_motion": "O 38%, Ca 38%, Ga 23%"}, {"frequency_cm-1": 306, "symmetry": "B2", "area_percent_of_strongest": 2, "kinetic_energy_and_motion": "O 62%, Ga 20%, Ca 17%"}, {"frequency_cm-1": 309, "symmetry": "B1", "area_percent_of_strongest": 1, "kinetic_energy_and_motion": "O 60%, Ga 28%"}, {"frequency_cm-1": 314, "symmetry": "A1", "area_percent_of_strongest": 3, "kinetic_energy_and_motion": "O 40%, Ga 38%, Ca 22%"}, {"frequency_cm-1": 317, "symmetry": "B1", "area_percent_of_strongest": 1, "kinetic_energy_and_motion": "Ca 48%, O 28%, Ga 23%"}, {"frequency_cm-1": 331, "symmetry": "A2", "area_percent_of_strongest": 2, "kinetic_energy_and_motion": "O 52%, Ga 31%, Ca 17%"}, {"frequency_cm-1": 331, "symmetry": "A1", "area_percent_of_strongest": 4, "kinetic_energy_and_motion": "O 52%, Ca 31%, Ga 17%"}, {"frequency_cm-1": 340, "symmetry": "B2", "area_percent_of_strongest": "<1", "kinetic_energy_and_motion": "O 48%, Ga 33%, Ca 19%"}, {"frequency_cm-1": 346, "symmetry": "B1", "area_percent_of_strongest": 4, "kinetic_energy_and_motion": "O 80%, Ga 15%"}, {"frequency_cm-1": 346, "symmetry": "A1", "area_percent_of_strongest": 14, "kinetic_energy_and_motion": "O 42%, Ga 36%, Ca 22%"}, {"frequency_cm-1": 350, "symmetry": "A2", "area_percent_of_strongest": "<1", "kinetic_energy_and_motion": "O 73%"}, {"frequency_cm-1": 355, "symmetry": "B2", "area_percent_of_strongest": "<1", "kinetic_energy_and_motion": "O 58%, Ga 28%"}, {"frequency_cm-1": 365, "symmetry": "B2", "area_percent_of_strongest": "<1", "kinetic_energy_and_motion": "O 67%, Ga 20%"}, {"frequency_cm-1": 378, "symmetry": "B1", "area_percent_of_strongest": "<1", "kinetic_energy_and_motion": "O 73%, Ga 21%"}, {"frequency_cm-1": 379, "symmetry": "A1", "area_percent_of_strongest": 17, "kinetic_energy_and_motion": "O 69%, Ga 25%"}, {"frequency_cm-1": 382, "symmetry": "A2", "area_percent_of_strongest": "<1", "kinetic_energy_and_motion": "O 76%, Ga 19%"}, {"frequency_cm-1": 399, "symmetry": "A2", "area_percent_of_strongest": "<1", "kinetic_energy_and_motion": "O 75%, Ga 22%"}, {"frequency_cm-1": 400, "symmetry": "B1", "area_percent_of_strongest": 11, "kinetic_energy_and_motion": "O 68%, Ga 30%"}, {"frequency_cm-1": 400, "symmetry": "A1", "area_percent_of_strongest": 32, "kinetic_energy_and_motion": "O 65%, Ga 31%"}, {"frequency_cm-1": 412, "symmetry": "B2", "area_percent_of_strongest": "<1", "kinetic_energy_and_motion": "O 67%, Ga 26%"}, {"frequency_cm-1": 486, "symmetry": "A1", "area_percent_of_strongest": 29, "kinetic_energy_and_motion": "O 85%; stretches Ga–O"}, {"frequency_cm-1": 487, "symmetry": "B1", "area_percent_of_strongest": 5, "kinetic_energy_and_motion": "O 86%; stretches Ga–O"}, {"frequency_cm-1": 488, "symmetry": "A2", "area_percent_of_strongest": "<1", "kinetic_energy_and_motion": "O 84%, Ga 16%; stretches Ga–O"}, {"frequency_cm-1": 491, "symmetry": "B2", "area_percent_of_strongest": 4, "kinetic_energy_and_motion": "O 81%, Ga 17%; stretches Ga–O"}, {"frequency_cm-1": 516, "symmetry": "B2", "area_percent_of_strongest": "<1", "kinetic_energy_and_motion": "O 85%; stretches Ga–O"}, {"frequency_cm-1": 519, "symmetry": "A1", "area_percent_of_strongest": 4, "kinetic_energy_and_motion": "O 83%, Ga 16%; stretches Ga–O"}, {"frequency_cm-1": 519, "symmetry": "B1", "area_percent_of_strongest": 2, "kinetic_energy_and_motion": "O 84%; stretches Ga–O"}, {"frequency_cm-1": 522, "symmetry": "B1", "area_percent_of_strongest": 1, "kinetic_energy_and_motion": "O 84%; stretches Ga–O"}, {"frequency_cm-1": 536, "symmetry": "B2", "area_percent_of_strongest": 8, "kinetic_energy_and_motion": "O 84%; stretches Ga–O"}, {"frequency_cm-1": 536, "symmetry": "A1", "area_percent_of_strongest": 45, "kinetic_energy_and_motion": "O 83%, Ga 17%; stretches Ga–O"}, {"frequency_cm-1": 537, "symmetry": "A2", "area_percent_of_strongest": 5, "kinetic_energy_and_motion": "O 83%, Ga 16%; stretches Ga–O"}, {"frequency_cm-1": 540, "symmetry": "A2", "area_percent_of_strongest": "<1", "kinetic_energy_and_motion": "O 81%, Ga 17%; stretches Ga–O"}, {"frequency_cm-1": 542, "symmetry": "A1", "area_percent_of_strongest": 100, "kinetic_energy_and_motion": "O 85%; stretches Ga–O"}, {"frequency_cm-1": 550, "symmetry": "B1", "area_percent_of_strongest": 7, "kinetic_energy_and_motion": "O 81%, Ga 19%; stretches Ga–O"}, {"frequency_cm-1": 551, "symmetry": "A1", "area_percent_of_strongest": 4, "kinetic_energy_and_motion": "O 81%, Ga 18%; stretches Ga–O"}, {"frequency_cm-1": 555, "symmetry": "A2", "area_percent_of_strongest": 7, "kinetic_energy_and_motion": "O 84%, Ga 16%; stretches Ga–O"}, {"frequency_cm-1": 557, "symmetry": "B2", "area_percent_of_strongest": 3, "kinetic_energy_and_motion": "O 85%, Ga 15%; stretches Ga–O"}, {"frequency_cm-1": 561, "symmetry": "A2", "area_percent_of_strongest": "<1", "kinetic_energy_and_motion": "O 86%; stretches Ga–O"}, {"frequency_cm-1": 564, "symmetry": "B1", "area_percent_of_strongest": "<1", "kinetic_energy_and_motion": "O 84%; stretches Ga–O"}, {"frequency_cm-1": 574, "symmetry": "B2", "area_percent_of_strongest": 2, "kinetic_energy_and_motion": "O 87%; stretches Ga–O"}, {"frequency_cm-1": 579, "symmetry": "B1", "area_percent_of_strongest": 8, "kinetic_energy_and_motion": "O 87%; stretches Ga–O"}, {"frequency_cm-1": 580, "symmetry": "A1", "area_percent_of_strongest": 24, "kinetic_energy_and_motion": "O 88%; stretches Ga–O"}, {"frequency_cm-1": 580, "symmetry": "B2", "area_percent_of_strongest": 7, "kinetic_energy_and_motion": "O 81%, Ga 19%; stretches Ga–O"}, {"frequency_cm-1": 588, "symmetry": "A2", "area_percent_of_strongest": "<1", "kinetic_energy_and_motion": "O 84%, Ga 15%; stretches Ga–O"}, {"frequency_cm-1": 589, "symmetry": "A1", "area_percent_of_strongest": 65, "kinetic_energy_and_motion": "O 85%; stretches Ga–O"}, {"frequency_cm-1": 603, "symmetry": "A2", "area_percent_of_strongest": "<1", "kinetic_energy_and_motion": "O 85%; stretches Ga–O"}, {"frequency_cm-1": 605, "symmetry": "B2", "area_percent_of_strongest": 3, "kinetic_energy_and_motion": "O 90%; stretches Ga–O"}, {"frequency_cm-1": 610, "symmetry": "A1", "area_percent_of_strongest": 6, "kinetic_energy_and_motion": "O 91%; stretches Ga–O"}, {"frequency_cm-1": 611, "symmetry": "B1", "area_percent_of_strongest": 1, "kinetic_energy_and_motion": "O 86%; stretches Ga–O"}, {"frequency_cm-1": 617, "symmetry": "A2", "area_percent_of_strongest": 1, "kinetic_energy_and_motion": "O 82%, Ga 18%; stretches Ga–O"}, {"frequency_cm-1": 617, "symmetry": "B1", "area_percent_of_strongest": 3, "kinetic_energy_and_motion": "O 90%; stretches Ga–O"}, {"frequency_cm-1": 620, "symmetry": "B2", "area_percent_of_strongest": 4, "kinetic_energy_and_motion": "O 85%, Ga 15%; stretches Ga–O"}, {"frequency_cm-1": 624, "symmetry": "A2", "area_percent_of_strongest": "<1", "kinetic_energy_and_motion": "O 88%; stretches Ga–O"}, {"frequency_cm-1": 626, "symmetry": "B2", "area_percent_of_strongest": 2, "kinetic_energy_and_motion": "O 84%, Ga 15%; stretches Ga–O"}, {"frequency_cm-1": 627, "symmetry": "A1", "area_percent_of_strongest": 6, "kinetic_energy_and_motion": "O 89%; stretches Ga–O"}, {"frequency_cm-1": 631, "symmetry": "B1", "area_percent_of_strongest": 1, "kinetic_energy_and_motion": "O 87%; stretches Ga–O"}, {"frequency_cm-1": 638, "symmetry": "A1", "area_percent_of_strongest": 1, "kinetic_energy_and_motion": "O 88%; stretches Ga–O"}, {"frequency_cm-1": 655, "symmetry": "B2", "area_percent_of_strongest": 1, "kinetic_energy_and_motion": "O 89%; stretches Ga–O"}, {"frequency_cm-1": 659, "symmetry": "A2", "area_percent_of_strongest": 2, "kinetic_energy_and_motion": "O 87%; stretches Ga–O"}, {"frequency_cm-1": 660, "symmetry": "B2", "area_percent_of_strongest": 2, "kinetic_energy_and_motion": "O 91%; stretches Ga–O"}, {"frequency_cm-1": 661, "symmetry": "A1", "area_percent_of_strongest": "<1", "kinetic_energy_and_motion": "O 92%; stretches Ga–O"}, {"frequency_cm-1": 661, "symmetry": "B1", "area_percent_of_strongest": "<1", "kinetic_energy_and_motion": "O 92%; stretches Ga–O"}, {"frequency_cm-1": 672, "symmetry": "A2", "area_percent_of_strongest": "<1", "kinetic_energy_and_motion": "O 89%; stretches Ga–O"}, {"frequency_cm-1": 682, "symmetry": "B1", "area_percent_of_strongest": 1, "kinetic_energy_and_motion": "O 89%; stretches Ga–O"}, {"frequency_cm-1": 682, "symmetry": "A1", "area_percent_of_strongest": 4, "kinetic_energy_and_motion": "O 90%; stretches Ga–O"}, {"frequency_cm-1": 699, "symmetry": "B1", "area_percent_of_strongest": "<1", "kinetic_energy_and_motion": "O 89%; stretches Ga–O"}, {"frequency_cm-1": 711, "symmetry": "A2", "area_percent_of_strongest": "<1", "kinetic_energy_and_motion": "O 92%; stretches Ga–O"}, {"frequency_cm-1": 718, "symmetry": "A1", "area_percent_of_strongest": 2, "kinetic_energy_and_motion": "O 94%; stretches Ga–O"}, {"frequency_cm-1": 718, "symmetry": "B1", "area_percent_of_strongest": "<1", "kinetic_energy_and_motion": "O 93%; stretches Ga–O"}, {"frequency_cm-1": 720, "symmetry": "B2", "area_percent_of_strongest": "<1", "kinetic_energy_and_motion": "O 89%; stretches Ga–O"}, {"frequency_cm-1": 730, "symmetry": "A2", "area_percent_of_strongest": 5, "kinetic_energy_and_motion": "O 92%; stretches Ga–O"}, {"frequency_cm-1": 731, "symmetry": "B2", "area_percent_of_strongest": "<1", "kinetic_energy_and_motion": "O 92%; stretches Ga–O"}, {"frequency_cm-1": 746, "symmetry": "B2", "area_percent_of_strongest": "<1", "kinetic_energy_and_motion": "O 94%; stretches Ga–O"}, {"frequency_cm-1": 747, "symmetry": "A1", "area_percent_of_strongest": "<1", "kinetic_energy_and_motion": "O 94%; stretches Ga–O"}, {"frequency_cm-1": 753, "symmetry": "A2", "area_percent_of_strongest": 1, "kinetic_energy_and_motion": "O 93%; stretches Ga–O"}, {"frequency_cm-1": 754, "symmetry": "B1", "area_percent_of_strongest": "<1", "kinetic_energy_and_motion": "O 94%; stretches Ga–O"}, {"frequency_cm-1": 755, "symmetry": "A1", "area_percent_of_strongest": "<1", "kinetic_energy_and_motion": "O 95%; stretches Ga–O"}, {"frequency_cm-1": 758, "symmetry": "A2", "area_percent_of_strongest": 1, "kinetic_energy_and_motion": "O 93%; stretches Ga–O"}, {"frequency_cm-1": 762, "symmetry": "B2", "area_percent_of_strongest": "<1", "kinetic_energy_and_motion": "O 94%; stretches Ga–O"}, {"frequency_cm-1": 764, "symmetry": "B1", "area_percent_of_strongest": "<1", "kinetic_energy_and_motion": "O 92%; stretches Ga–O"}], "optical_modes_by_where_symmetry_allows_them": {"Raman": "42A2", "Raman and infrared": "41A1 + 41B1 + 41B2"}, "mean_electronic_permittivity": 3.29}, "structure": {"cell": {"a": 10.329, "b": 7.727, "c": 9.133}, "sites": [["Ca", "4a", 0.1144, 0.0027, 0], ["Ca", "4a", 0.1796, 0.4933, 0.0482], ["Ga", "4a", 0.094, 0.6853, 0.6717], ["Ga", "4a", 0.1166, 0.2838, 0.6729], ["Ga", "4a", 0.129, 0.6917, 0.3448], ["Ga", "4a", 0.1517, 0.2399, 0.3458], ["O", "4a", 0.0314, 0.4764, 0.6081], ["O", "4a", 0.0423, 0.2404, 0.8529], ["O", "4a", 0.047, 0.1729, 0.1944], ["O", "4a", 0.0921, 0.1338, 0.5157], ["O", "4a", 0.1798, 0.6578, 0.8443], ["O", "4a", 0.1974, 0.4706, 0.3193], ["O", "4a", 0.2058, 0.7455, 0.5223], ["O", "4a", 0.2037, 0.7946, 0.1789]], "relaxed_in": "r²SCAN", "starting_structure": "a measured one from the Crystallography Open Database"}, "ground_state": {"method": "r²SCAN", "program": "dft", "energy_above_hull_meV_per_atom": 0, "magnetic_order": "none"}, "notes_on_the_results": {"notes": ["The line at 589 cm⁻¹ is 65% as strong as the strongest, so the calculation's error could make them change places.", "In the vibration at 542 cm⁻¹, with the largest move of an atom taken as 0.1 Å, the first-order changes of length include −0.04 to +0.09 Å for Ga–O (1.82 to 1.88 Å long, and changing most at 1.85) and −0.08 to +0.03 Å for Ca–O (2.26 to 2.65 Å long, and changing most at 2.26).", "For the three strongest lines, the sites with at least 15% of the kinetic energy are: O5 (40%) and O2 (24%) in the A1 line at 542 cm⁻¹; O3 (32%) and O2 (23%) in the A1 line at 589 cm⁻¹; O2 (26%) and O4 (18%) in the A1 line at 536 cm⁻¹. An element's sites are numbered in the structure's order.", "Polar modes are given at their transverse frequencies, with only the Raman area that is scattered within about 15 cm⁻¹ of those. Their longitudinal and oblique waves scatter at other frequencies, up to 792 cm⁻¹, and are left out of the lines, the total and the shares."]}, "run_times": {"this_property": ["r²SCAN DFPT Γ-point phonons, permittivity and Born charges with their ground state (56 atoms, 3×3×3 k-mesh, further k-points of its own for the field's response): 15 min on 16 vCPUs (Intel Xeon).", "r²SCAN DFPT Raman tensors and χ⁽²⁾ with their ground state (56 atoms, 2×2×2 k-mesh, 3×3×3 k-mesh for the density and further k-points of its own for the field's response): 9.4 min on 16 vCPUs (AMD EPYC).", "Together these used 6.4 vCPU-hours."]}}